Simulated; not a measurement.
{"formula": "LaIn3", "space_group": "Pm-3m", "property": "sound speeds, the Debye temperature, and rough estimates of the thermal conductivity", "method": {"name": "Christoffel's equation for sound, starting from the crystal as relaxed in RPBE", "program": "dft", "run_in": "RPBE", "by_quantity": ["Debye temperature, longitudinal speed of sound, transverse speed of sound: RPBE, from the elastic constants"], "in_general": "The elastic constants, from strained cells in the ground state's own method, give the speeds and the Debye temperature. Cahill's model gives the conductivity of a glass, and Slack's formula a rough one for the crystal, with no scattering calculated and the anharmonicity guessed from Poisson's ratio. In our test on 51 measured crystals, with r²SCAN's elastic constants, Slack's was typically off by a factor of 2.6, either way. The ground state's own program gives the stresses. Our own scripts fit the elastic constants to them, and apply the published formulas."}, "structure": {"cell": {"a": 4.854}, "sites": [["La", "1a", 0, 0, 0], ["In", "3c", 0, 0.5, 0.5]], "relaxed_in": "RPBE", "starting_structure": "a calculated one from the Materials Project"}, "values": {"longitudinal_sound_speed_of_a_polycrystal_in_km/s": 3.31, "shear_sound_speed_of_a_polycrystal_in_km/s": 1.85, "Debye_mean_of_the_sound_speeds_in_km/s": 2.06, "highest_sound_speed_in_any_direction_in_km/s": 3.38, "lowest_sound_speed_in_any_direction_in_km/s": 1.72, "acoustic_impedance_of_a_polycrystal_in_MRayl": 23.2, "Debye_temperature_from_the_elastic_constants_in_K": 201, "least_lattice_thermal_conductivity_at_300_K_by_Cahill's_model_in_W/(m_K)": 0.4, "lattice_thermal_conductivity_at_300_K_by_Slack's_formula_in_W/(m_K)": null}, "notes_on_the_results": {"notes": ["Sound, from the elastic constants by the DFT code's RPBE: in a polycrystal 3.31 km/s lengthwise and 1.85 in shear, from a bulk modulus of 44.5 GPa, a shear modulus of 24.1 GPa and a density of 7.02 g/cm³. Its acoustic impedance is 23.2 MRayl.", "The three waves' speeds in km/s are 3.21, 1.95 and 1.95 along a. Over all directions they range from 1.72 to 3.38.", "Debye temperature: 201 K, from a mean speed of 2.06 km/s, which is over the single crystal's directions and weights the slowest waves most.", "Cahill's model gives 0.40 W/(m K) at 300 K for the conductivity that its lattice would have as a glass, which is roughly the least that it could have.", "In RPBE it is a metal, whose electrons carry and scatter heat, so Slack's estimate is left out."]}, "run_times": {"this_calculation": ["RPBE relaxation in a fixed cell for the elastic constants, 2 runs (4 atoms, 15×15×15 k-mesh, 1 step): 5 to 7 s each on 16 vCPUs."]}}